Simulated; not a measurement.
{"property": "adsorption energy", "adsorbate": "CF2", "adsorbate_name": "difluorocarbene", "adsorbate_formula": "CF2", "surface": "bare Au(111)", "series": ["Adsorption of CF2 on the close-packed faces of bare metals, changing the metal"], "definition": "The energy of the slab with one adsorbate, less those of the relaxed clean slab and the free adsorbate, so that a negative one means binding. It has no zero-point, thermal or spin–orbit term.", "method": "Plane-wave PAW DFT, with a dipole correction and Gaussian smearing of 0.2 eV, extrapolated to none. r²SCAN+rVV10 relaxed the slabs at a cutoff of 570 eV with a shifted 2×2 mesh, and their energies are single points with a shifted 4×4 mesh. rev-vdW-DF2 and vdW-DF2 each relaxed the lowest structure and its references again, with no search of its own (so a looser form may be lower in it) and with the slab scaled to its own lattice, at 510 eV (570 for vdW-DF2). The free adsorbate is in a box, at Γ with 0.01 eV of smearing. The DFT code's cutoffs are the middle of a smooth edge, and its single points have its search for lower electronic states. The slab's runs have no spin.", "slab": "The slab was cut from the bulk crystal, with 4 atomic layers. The lowest 2 are held at the bulk's places. Its cell has 64 Au, and one adsorbate on one side, which is 0.86 per nm².", "search": "The learned potential PET-MAD with D3 and another learned potential proposed poses from 208 starts and 24 further moves. DFT took a few steps in 6 trials, and went on to relax 3. The search was for the whole molecule, and didn't look for its reactions, whose products may lie much lower. Starts were put in contact, so a barrier may lie between the gas and a structure here.", "known_errors": "Against 21 measured energies of atoms, CH₃, CO and NO on late transition metals, most at a higher coverage than ours, r²SCAN+rVV10 failed our check. It missed them by 0.55 eV on average (23% of their mean), always binding too strongly, and changes between like cases by 0.14 eV (38%). The other methods' errors in the energies were 20% in rev-vdW-DF2, 8% in vdW-DF2 and 8% in RPBE. For CO and NO alone r²SCAN+rVV10's error was 51%, and it put CO on another site on 4 of 5 metals where it is measured on top. None of those adsorbates had F. Against the RPA on its own structures, on Cu, Ru, Mo and TiN, r²SCAN+rVV10 bound molecules more strongly by 0.42 eV on average (44%, in 38 cases), and atoms and radicals by 0.45 eV (12%, in 17). rev-vdW-DF2 did so by 21% and 13%. In 70 random cases, two searches that were at least as thorough as this one differed by over 0.05 eV in five (by up to 1.2 eV, or about 50%), and in a sixth only one of them found a minimum with the molecule whole. So a lower structure is missed in a few per cent or more. In 25 cases, 1.3 to 2 times the area moved the energy by 0.02 eV on average (1%), and 0.19 at most. On ten metallic faces two more held layers moved CO's and O's energies by 0.06 eV on average (2%), and by 0.13 at most.", "notes": ["The slab lacks the real face's herringbone reconstruction."], "doubts": ["Some of these results are doubtful; see the notes after them."], "adsorption_energy_eV": {"r²SCAN+rVV10": -1.41, "rev-vdW-DF2": -1.22, "vdW-DF2": -0.98}, "agreement": "The 3 functionals agree on the sign. They span 0.43 eV, or 30% of r²SCAN+rVV10's value.", "in_r²SCAN+rVV10": {"geometry": {"about": "A bond here is a distance within 0.4 Å of the sum of two covalent radii, or 0.3 Å with H.", "binding": "Its C is bonded to 2 Au of the surface.", "bonds_to_the_surface": {"adsorbate C (which had bonds to 2 F) to surface Au": {"ang": [2.13, 2.14], "bond_index_ICOBI": [0.48, 0.48]}}, "height_of_its_lowest_C_over_the_outermost_Au_ang": 1.68, "its_most_changed_bonds_free_and_adsorbed_ang": {"C–F": [[1.305, 1.332], [1.305, 1.332]]}, "angles_free_and_adsorbed_deg": {"at its bonded C": [[104.5], [105.7]]}, "largest_move_in_the_slab_but_for_H_ang": {"Au": 0.19}, "shortest_distance_to_its_periodic_images_ang": 9.8}, "parts_of_the_energy_eV": {"straining_the_slab": 0.24, "straining_the_adsorbate": 0.04, "joining_the_two_in_those_shapes": -1.69}, "rVV10's_term_within_the_whole_eV": -0.23, "bader_charges_e": {"net_on_the_adsorbate's_atoms": -0.16, "at_its_closest_bonds_before_and_after": {"adsorbate C (which had bonds to 2 F)": [1.37, 1.17], "surface Au": [-0.03, 0.06]}}, "dipole_of_the_free_adsorbate_debye": 0.68, "work_function_clean_and_covered_eV": [5.26, 5.29], "d_band_centre_of_the_clean_site_from_the_fermi_level_eV": {"Au": -3.66}, "vibrations": {"about": "Harmonic and unscaled. The slab is fixed. Modes against the surface are rough, and those under 100 cm⁻¹ aren't listed.", "free_per_cm": [1214, 1086, 669], "adsorbed_per_cm": [1070, 1067, 621, 425, 247, 220, 154, 140], "change_of_zero_point_energy_on_adsorption_eV": 0.07}, "other_relaxed_structures": [{"binding": "Its C is bonded to 1 Au of the surface.", "closest_bonds": ["adsorbate C (which had bonds to 2 F) to surface Au, 2.01 Å"], "energy_from_the_same_zero_eV": -1.11}], "structure": {"about": "In Å, from the slab's nearest atom, with z along the outward normal.", "cell_ang": [[11.597, 0.0, 0.0], [-5.799, 10.044, 0.0], [0.0, 0.0, 24.0]], "adsorbate": ["C 0.78 -1.30 1.51", "F 1.72 -0.78 2.29", "F -0.14 -1.81 2.33"], "nearest_atoms_of_the_slab": ["Au 0.00 0.00 0.00", "Au 1.46 -2.62 -0.03", "Au 3.07 0.04 -0.27", "Au -1.54 -2.64 -0.27", "Au 4.38 -2.55 -0.20", "Au 1.49 2.47 -0.19", "Au -2.88 -0.05 -0.18", "Au 0.06 -1.73 -2.53", "Au 0.01 -5.09 -0.18", "Au 1.50 0.76 -2.54"]}}, "as_the_other_functionals_relaxed_it": {"rev-vdW-DF2": {"lattice_longer_by_percent": 0.8, "bond_from_its_C_to_Au_ang": 2.15}, "vdW-DF2": {"lattice_longer_by_percent": 6.2, "bond_from_its_C_to_Au_ang": 2.2}}, "orbital_levels_from_the_vacuum_eV": {"about": "An empty level within 1.2 eV of the vacuum is left out.", "r²SCAN+rVV10": {"free_adsorbate": {"highest_filled": -7.59, "lowest_empty": -3.33}}}, "notes_on_the_results": {"doubts": ["In vdW-DF2 an atom of the slab far from the adsorbate moved by 0.3 Å, so that value may depend on the size of the cell, and compare two forms of the slab."]}, "runs_below": "They are those on the slab with its adsorbate, and any that ran out of memory. The references' had like inputs, and are left out with their warnings. The first steps were stopped after six on purpose, which the DFT code can call a failure.", "run_times": ["relaxations with a learned potential, and not DFT (67 atoms): 11 s on one shared H100.", "search for poses with the learned potential PET-MAD-S 1.6.0 and D3 (67 atoms): 399 s on 16 vCPUs (Intel Xeon).", "r²SCAN+rVV10 first steps from several poses in the DFT code, 2 runs (67 atoms): 582 to 946 s each on 8 vCPUs (Intel Xeon).", "r²SCAN+rVV10 relaxation, 2 runs (67 atoms): 211 to 788 s each on 8 vCPUs (Intel Xeon).", "r²SCAN+rVV10 forces at displaced structures, for vibrations, in the DFT code (67 atoms): 2,359 s on 8 vCPUs (Intel Xeon).", "r²SCAN+rVV10 single point, 2 runs (67 atoms): 250 to 579 s each on 16 vCPUs (AMD EPYC).", "rev-vdW-DF2 relaxation (67 atoms): 72 s on 8 vCPUs (AMD EPYC).", "rev-vdW-DF2 single point (67 atoms): 171 s on 16 vCPUs (Intel Xeon).", "vdW-DF2 relaxation (67 atoms): 424 s on 8 vCPUs (Intel Xeon).", "vdW-DF2 single point (67 atoms): 141 s on 16 vCPUs (Intel Xeon)."]}